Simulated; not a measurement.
{"formula": "Cd4TeSe3", "space_group": "P-43m", "property": "infrared spectrum", "method": {"name": "r²SCAN+rVV10, from the harmonic vibrations at Γ and the Born charges, with the response to a field in r²SCAN", "program": "dft", "known_error": "In our tests of r²SCAN on 200 measured infrared and Raman lines of 41 crystals, half of the frequencies were within 1.6% and nine in ten within 7%, soft ones worst, but no intensity was compared with a measurement."}, "notes": ["By symmetry, the optical modes are A1 + E, seen in Raman spectra alone; 4T2, seen in both Raman and infrared spectra; and 2T1, seen in neither.", "Only a few kinds of bond are examined in naming a mode's motion, so it may also stretch others.", "The lines are at their harmonic, transverse frequencies. Stability away from Γ wasn't calculated. Intensities are areas, averaged over directions and for a mole of the formula as it's written. A relative one has the largest as 100, and is null where symmetry forbids the line. Only the main shares of the kinetic energy are given.", "The values leave out spin–orbit coupling.", "The remaining notes are on the crystal's structure and ground state.", "Without spin–orbit coupling, a narrow gap in r²SCAN+rVV10 of a compound of Sb, Te, Hg or Tl can be too wide as well as too narrow.", "With spin–orbit coupling a gap in r²SCAN+rVV10 is usually too narrow, so it needn't be nearer the real one than the gap without."], "values": {"infrared_active_lines": 4, "strongest_line_cm-1": 166, "its_intensity_km_per_mol": 649, "total_intensity_km_per_mol": 1220, "highest_polar_longitudinal_frequency_cm-1": 198, "lines": [{"frequency_cm-1": 37, "symmetry": "T1", "relative_intensity": null, "raman_active": false, "kinetic_energy": "Cd 72%, Se 28%"}, {"frequency_cm-1": 37, "symmetry": "T2", "relative_intensity": 0, "raman_active": true, "kinetic_energy": "Cd 66%, Te 21%"}, {"frequency_cm-1": 137, "symmetry": "E", "relative_intensity": null, "raman_active": true, "kinetic_energy": "Cd 100%"}, {"frequency_cm-1": 139, "symmetry": "A1", "relative_intensity": null, "raman_active": true, "kinetic_energy": "Cd 100%", "motion": "stretches Cd–Te"}, {"frequency_cm-1": 152, "symmetry": "T2", "relative_intensity": 72, "raman_active": true, "kinetic_energy": "Te 56%, Cd 37%", "motion": "stretches Cd–Te"}, {"frequency_cm-1": 166, "symmetry": "T2", "relative_intensity": 100, "raman_active": true, "kinetic_energy": "Se 76%, Cd 20%", "motion": "stretches Cd–Se"}, {"frequency_cm-1": 175, "symmetry": "T2", "relative_intensity": 16, "raman_active": true, "kinetic_energy": "Se 75%, Cd 22%", "motion": "stretches Cd–Se"}, {"frequency_cm-1": 179, "symmetry": "T1", "relative_intensity": null, "raman_active": false, "kinetic_energy": "Se 72%, Cd 28%", "motion": "stretches Cd–Se"}]}, "structure": {"cell": {"a": 6.206}, "sites": [["Cd", "4e", 0.2589, 0.2589, 0.2589], ["Te", "1a", 0, 0, 0], ["Se", "3c", 0, 0.5, 0.5]], "relaxed_in": "r²SCAN+rVV10", "starting_structure": "an ordered model of a disordered alloy, made by putting other elements into a structure from the Materials Project or the Crystallography Open Database and relaxing it with the learned potential PET-OMat"}, "ground_state": {"method": "r²SCAN+rVV10", "program": "dft", "energy_above_hull_meV_per_atom": 11, "magnetic_order": "none"}, "notes_on_the_results": {"notes": ["The Born charges, as means over directions and each element's atoms, are 2.24 for Cd, −1.97 for Te and −2.33 for Se. A flat surface's strongest phonon polariton, at which the permittivity is −1, lies at 194 cm⁻¹."]}, "run_times": {"this_property": ["r²SCAN+rVV10 finite-difference Γ-point phonons with their ground state (8 atoms, 5×5×5 k-mesh): 31 s on 16 vCPUs (AMD EPYC).", "r²SCAN DFPT permittivity and Born charges with their ground state (8 atoms, 5×5×5 k-mesh, 7×7×7 k-mesh for the density and further k-points of its own for the field's response): 64 s on 16 vCPUs (AMD EPYC).", "Together these used 25 vCPU-minutes."]}}